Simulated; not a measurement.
{"fragment": "CH3N", "formula": "CH3N", "face": "Pt(111)", "about": "Part of a network of reactions for the thermal atomic layer deposition of Pt on itself. The slab was cut from the crystal at rev-vdW-DF2's lattice (a = 3.954 Å), and is 6.8 Å thick, with its lowest 50% of atoms held. In rev-vdW-DF2's tests of this slab with Cl, CO and an adatom, a finer k-mesh than the energies' moved an energy of adsorption by up to 0.02 eV (1.5%), a wider cell (where the site was the same) by 0.03 eV (1.7%), and more held layers by 0.04 eV (2.7%), where the percentages are of those energies' mean size.", "method": "Plane-wave PAW DFT. rev-vdW-DF2 made the structures and vibrations, from starts that learned potentials proposed, and r²SCAN+rVV10, optB88-vdW and RPBE are single points on those structures. optB88-vdW is close kin to rev-vdW-DF2, so their agreement shows little, and RPBE has no dispersion, so it binds large fragments too weakly. A star marks what is adsorbed. Each fragment is alone in its cell on a clean face, where a film that grows is crowded and rough. Energies are electronic, with no zero-point energy unless they say so. The slab is Pt76, with its lowest 38 atoms held, in a cell of 1.29 nm² by 22.5 Å, with a dipole correction. Its k-mesh is 2×2 shifted for structures and 3×3 shifted for energies, which are extrapolated from a Gaussian smearing of 0.2 eV. Each energy had a search for lower electronic states. rev-vdW-DF2's also tested for a magnet, and the other methods have spin only where it found one. Free molecules and solids were relaxed in rev-vdW-DF2 too, in cells and meshes of their own, and each method has one cutoff for them and the slab. Atoms count as bonded within 1.22 times the sum of their covalent radii plus 0.1 Å, and hollows of different stacking aren't told apart. Wavenumbers are with the slab held still, so by the reduced mass the stretch of a bond to one of its atoms is too low, by up to about half where that atom is much the lighter.", "search": "The learned potential PET-MAD relaxed 40 starts, which were made by docking it at random sites. It then tried 16 changes to the lowest. Another learned potential relaxed 96 more starts. DFT relaxed 2 of the proposed structures.", "known_errors": ["Against 9 binding energies of H, O and small molecules on Ru, Rh and Ir, derived from measurements, the mean absolute error was 0.33 eV (29% of the mean size) in rev-vdW-DF2, 0.49 (43%) in r²SCAN+rVV10, 0.33 (29%) in optB88-vdW and 0.29 (25%) in RPBE. In rev-vdW-DF2, all of them were too strong. RPBE's error is mostly that of NH₃ and two alkanes, which it binds too weakly or not at all. In rev-vdW-DF2, 7 differences between them of over 0.2 eV (0.61 on average) were 25% off, and 100% had the right sign. So rev-vdW-DF2 missed our pass mark (0.2 eV and 25%, with differences under 50% off and 85% right in sign). Trends between faces are barely tested. No measured case had a halogen, a precursor or a large ligand, or was on Mo or a compound.", "A random 75 early fragments were searched again, about three times as hard and from another seed. In rev-vdW-DF2 that found a state over 0.1 eV lower (3% of a mean formation energy) in 6 of them, by at most 0.8 eV. The larger ones among them had had about 50 to 65 starts on PET-MAD, where later ones have 112."], "first_starts_that_became_something_else_on_PET-MAD": {"HCN* + 2 H*": 2, "CH2N* + H*": 1}, "formation_energy_eV": {"reaction": "CH4(g) + NH3(g) → CH3N* + 2 H2(g)", "rev-vdW-DF2": 0.76, "r²SCAN+rVV10": 0.73, "optB88-vdW": 0.77, "RPBE": 1.67, "range": "0.94 eV, 96% of their mean size (0.04 eV without RPBE)", "signs": "agree"}, "in_rev-vdW-DF2": {"bonded": "N to 3 Pt", "bonds_to_the_slab_Å": {"N5–Pt(s)": [2.01, 2.01, 2.01]}, "own_bonds_Å": {"C1–H2": 1.1, "C1–H3": 1.1, "C1–H4": 1.1, "C1–N5": 1.46}, "bader_charge_e": -0.32, "bader_charges_e": {"C1": 0.32, "H2": 0.05, "H3": 0.05, "H4": 0.05, "N5": -0.8}, "work_function_eV": {"clean": 5.95, "with_it": 5.41}, "d_band_centre_of_the_bonded_atoms_when_clean_eV": -2.18, "largest_move_of_a_slab_atom_Å": 0.14, "wavenumbers_cm-1": "161 164 193 358 484 485 1020 1071 1072 1370 1409 1409 2926 3008 3008", "poses_and_their_eV_above_it_on_the_structures_mesh": [["N to 3 Pt", 0.0], ["N to 3 Pt", 0.33]], "structure_Å": "C1 0.00 0.00 2.62; H2 -1.03 -0.12 2.98; H3 0.41 0.95 2.99; H4 0.62 -0.83 2.99; N5 0.00 0.00 1.16; Pt(s) -0.68 -1.57 0.10; Pt(s) -1.02 1.37 0.10; Pt(s) 1.70 0.20 0.10"}, "run_times": ["a search for a fragment's poses with the learned potential PET-MAD (81 atoms): 240 s on 16 vCPUs (AMD EPYC).", "relaxations with a learned potential, and not DFT (81 atoms): 10 s on one shared H100.", "rev-vdW-DF2 relaxation of a slab, 3 runs (76 to 81 atoms): 79 to 258 s each on 16 vCPUs (AMD EPYC, Intel Xeon).", "rev-vdW-DF2 single point on a slab, with a search for lower electronic states, 3 runs (76 to 81 atoms): 46 to 795 s each on 16 vCPUs (AMD EPYC, Intel Xeon).", "r²SCAN+rVV10 single point on a slab, with a search for lower electronic states, 2 runs (76 to 81 atoms): 208 to 250 s each on 16 vCPUs (AMD EPYC).", "optB88-vdW single point on a slab, with a search for lower electronic states, 2 runs (76 to 81 atoms): 71 to 78 s each on 16 vCPUs (AMD EPYC).", "RPBE single point on a slab, with a search for lower electronic states, 2 runs (76 to 81 atoms): 78 to 125 s each on 16 vCPUs (AMD EPYC, Intel Xeon).", "rev-vdW-DF2 force constants of an adsorbate by finite differences in the DFT code (81 atoms): 839 s on 16 vCPUs (AMD EPYC)."]}